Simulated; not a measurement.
{"formula": "ZnV1.5Rh0.5O4", "space_group": "I4_1/a", "property": "random alloy", "of": {"alloy": "Zn(V1-xRhx)2O4", "x": 0.25}, "method": {"name": "r²SCAN+U (U = 1 eV on V) on a special quasirandom cell of 56 atoms, at 0 K and without the entropy of mixing; the gap is HSE06's without spin–orbit coupling, from that cell's highest filled level to its lowest empty one", "program": "The DFT code, and icet 4.0 for the arrangement", "known_error": "In our tests on seven magnetic oxides of Ti or V, HSE06's gap was 0.9 to 2.2 eV wider than the measured one."}, "notes": ["The gap is that of one small arrangement, whose outermost levels may lie on a few atoms, so it can differ in a larger cell.", "r²SCAN+U can choose the wrong magnetic order for an end member, or give one to a crystal that really has none.", "The cell holds only 4 Rh atoms, so it is a rough stand-in for a random alloy.", "The distances are means over each shared site's 6 nearest atoms.", "The formation energy is relative to hcp Zn, V's fitted energy, fcc Rh and O₂'s fitted energy.", "Our list of phases has no other structure of this formula, so none was compared."], "values": {"band_gap_eV": 2.83, "mixing_energy_meV_per_atom": -0.8, "interaction_parameter_eV_per_shared_site": -0.014, "formation_energy_eV_per_atom": -2.063, "net_spin_moment_μB_per_atom": 0.0, "mean_sizes_of_spin_moments_in_atomic_spheres_μB": {"V": 1.51}, "density_g_per_cm3": 5.69, "volume_Å3_per_atom": 10.72, "volume_above_vegards_law_percent": -0.1, "mean_nearest_neighbour_distances_Å": {"V–O": 2.02, "Rh–O": 2.05}}, "structure": {"origin_choice": 2, "cell": {"a": 5.991, "c": 8.363}, "sites": [["Zn", "4a", 0, 0.25, 0.125], [{"V": 0.75, "Rh": 0.25}, "8d", 0, 0, 0.5], ["O", "16f", 0.0053, 0.0196, 0.7407]], "relaxed_in": "r²SCAN+U", "starting_structure": "one between the relaxed ZnV2O4 and ZnRh2O4, both begun in the structure of ZnV2O4, which is a measured one from the Crystallography Open Database"}, "ground_state": {"method": "r²SCAN+U", "program": "dft", "energy_above_hull_meV_per_atom": 20}, "notes_on_the_results": {"notes": ["Among measured and predicted phases the hull is of Zn2V2O7 (C2/c), ZnV2O4 (I4_1/a), VO2 (Pbca) and Rh, and lies 21 meV per atom below the end members in this structure, from which the mixing energy is taken.", "The cell's spins were started in the antiferromagnetic order that was found for ZnV2O4, with its ions' orbitals filled as in the end members. No other start was tried, so a lower state may exist, and a real alloy's spins may be disordered. The mixing energy is taken from each end member's own lowest state, which for ZnRh2O4 has no moments.", "The search for the arrangement kept half of the Rh atoms on the sites of each direction of spin, as a random alloy has them on average.", "The structure is the supercell's average, in ZnV2O4's symmetry, and the atoms lie up to 0.07 Å from its sites. A learned potential took the relaxation's first steps, and DFT finished it."]}, "run_times": {"this_property": ["r²SCAN+U single point (14 atoms, 4×4×4 k-mesh, spin-polarised): 6 s on 4 vCPUs (AMD EPYC 9R45).", "r²SCAN+U search for the lowest filling of the orbitals, 3 runs (spin-polarised, light settings): from 15 s (28 atoms, 8 k-points) to 2.3 min (14 atoms, 16 k-points) on 4 vCPUs (Intel Xeon), summing to 4.6 min.", "r²SCAN+U single point, 15 runs: from 5 s (14 atoms, 4×4×4 k-mesh, light settings) to 64 s (14 atoms, 4×4×4 k-mesh, spin-polarised) on 4 vCPUs, summing to 6.3 min.", "r²SCAN+U single point, 2 runs (spin-polarised): 12 s (28 atoms, 32 k-points, light settings) and 13 min (56 atoms, 96 k-points) on 16 vCPUs.", "r²SCAN+U relaxation, 3 runs (14 atoms, 5×5×5 k-mesh, spin-polarised): from 17 s (3 steps) to 49 s (10 steps) on 4 vCPUs (Intel Xeon), summing to 1.8 min.", "r²SCAN+U relaxation, 2 runs (spin-polarised, 2 steps): 4 s (14 atoms, 288 k-points) and 4 s (28 atoms, 150 k-points) on one H100 GPU.", "r²SCAN+U relaxation, 2 runs (spin-polarised): 30 s (28 atoms, 36 k-points, 9 steps) and 7.7 min (56 atoms, 3×3×3 k-mesh, 6 steps) on 16 vCPUs (Intel Xeon).", "r²SCAN+U single point with band energies, 3 runs (28 atoms, 150 k-points, spin-polarised): from 41 s (bands at 10 k-points) to 87 s (bands at 54 k-points) on 4 vCPUs (AMD EPYC 9R45), summing to 2.9 min.", "r²SCAN+U single point with band energies, 2 runs (56 atoms, 96 k-points, spin-polarised): 14 min (bands at 51 k-points) and 35 min (bands at 97 k-points) on 16 vCPUs (Intel Xeon).", "The learned potential PET-MAD, first guess at the structure, which DFT may not use (28 atoms): 10 s on 4 vCPUs (Intel Xeon).", "r²SCAN single point, 4 runs: from 9 s (14 atoms, 6×6×6 k-mesh) to 40 s (28 atoms, 36 k-points, spin-polarised) on 4 vCPUs (AMD EPYC), summing to 96 s.", "r²SCAN relaxation, 2 runs (28 atoms, 36 k-points): 12 s (5 steps) and 13 s (6 steps) on 16 vCPUs (AMD EPYC).", "r²SCAN single point with band energies, 3 runs (14 atoms, 6×6×6 k-mesh): from 8 s (bands at 17 k-points) to 11 s (bands at 32 k-points) on 4 vCPUs (AMD EPYC), summing to 28 s.", "The learned potential PET-OMat, relaxations of the shaken end members, with the choice of their supercell (56 atoms): 21 s on 4 vCPUs (Intel Xeon).", "icet and the learned potential PET-OMat, search for a special quasirandom structure, and its relaxation to start DFT from, 2 runs (56 atoms): 27 to 53 s each on 4 vCPUs.", "HSE06 single point with band energies (56 atoms, 12 k-points, bands at 4 k-points, spin-polarised): 11 min on 32 vCPUs (Intel Xeon).", "Together these used 26 vCPU-hours and 8 s of an H100.", "Its runs, timed or not, include those on its pure end members."]}}